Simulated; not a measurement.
{"formula": "Ca3Ag2Ge", "space_group": "P-3m1", "property": "Bader charges", "method": {"name": "r²SCAN, with Bader's analysis of the density", "program": "our DFT code", "known_error": "In our tests on over 100 crystals, our DFT code's and VASP's mean charges of an element differed by 0.01 e in the median, and by about 0.3 e at most, in perchlorates, where our DFT code's match a calculation with all the electrons."}, "notes": ["Sites are numbered by element in the order of the structure's list, and are given only where an element's atoms differ by 0.05 e or more.", "A Bader charge is not an oxidation state: in a salt it's usually smaller, and in an alloy it also counts how the atoms share the space.", "Our own script averages the atoms' charges, and gives any maximum of the density on a bond between two like atoms of a non-metal or metalloid to those atoms.", "Electrons between the atoms, as in an electride, count as an atom's unless the density has a maximum there."], "structure": {"cell": {"a": 5.15, "c": 12.686}, "sites": [["Ca", "2c", 0, 0, 0.2443], ["Ca", "2d", "1/3", "2/3", 0.0815], ["Ca", "2d", "1/3", "2/3", 0.5881], ["Ag", "1a", 0, 0, 0], ["Ag", "1b", 0, 0, 0.5], ["Ag", "2d", "1/3", "2/3", 0.3366], ["Ge", "2d", "1/3", "2/3", 0.831]], "relaxed_in": "r²SCAN", "starting_structure": "a calculated one from the Alexandria database"}, "values": {"mean_charges_e": {"Ca": 1.35, "Ag": -1.12, "Ge": -1.79}, "charges_of_unlike_sites_e": {"Ag1": -1.04, "Ag2": -1.18, "Ag3": -1.13}, "mean_basin_volumes_Å3": {"Ca": 14.6, "Ag": 32.4, "Ge": 37.1}}, "ground_state": {"method": "r²SCAN", "program": "our DFT code", "energy_above_hull_meV_per_atom": 49, "magnetic_order": "none"}, "run_times": {"this_property": ["Our DFT code, r²SCAN single point with Bader charges (12 atoms, 400 k-points): 29 s on 4 vCPUs (AMD EPYC)."]}}